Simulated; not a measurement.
{"formula": "W2MoSe6", "space_group": "P3m1", "property": "band gap", "method": {"name": "HSE06, without phonons or spin–orbit coupling, but for the values that name the coupling", "program": "dft", "known_error": "In our tests on 150 semiconductors to which it gave 1 to 4 eV, HSE06 missed the measured gap by 0.3 eV on average, and was up to about 1 eV too narrow in ionic ones."}, "notes": ["The change that spin–orbit coupling makes to the gap is from HSE06 made self-consistent with it.", "In our tests on 16 gaps under 4 eV, HSE06 with the coupling was 0.2 eV narrower than measured on average, and it can be 1 eV narrower in an ionic crystal."], "structure": {"cell": {"a": 3.301, "c": 20.304}, "sites": [["W", "1a", 0, 0, 0], ["W", "1b", "1/3", "2/3", 0.3237], ["Mo", "1a", 0, 0, 0.6469], ["Se", "1a", 0, 0, 0.2417], ["Se", "1a", 0, 0, 0.4057], ["Se", "1b", "1/3", "2/3", 0.082], ["Se", "1b", "1/3", "2/3", 0.5652], ["Se", "1b", "1/3", "2/3", 0.7286], ["Se", "1b", "1/3", "2/3", 0.918]], "relaxed_in": "r²SCAN+rVV10", "starting_structure": "a calculated one from the Alexandria database"}, "values": {"band_gap_eV": 1.49, "gap_type": "indirect", "valence_top_at": "A", "conduction_bottom_at": "K", "least_direct_gap_eV": 1.65, "least_direct_gap_at": "H", "band_gap_with_spin_orbit_eV": 1.37, "gap_type_with_spin_orbit": "direct, or nearly so", "least_direct_gap_with_spin_orbit_eV": 1.37}, "ground_state": {"method": "r²SCAN+rVV10", "program": "dft", "energy_above_hull_meV_per_atom": 11, "band_gap_eV": 1.11, "band_gap_with_spin_orbit_eV": 1.05, "magnetic_order": "none"}, "notes_on_the_results": {"notes": ["The remaining notes are on the crystal's structure and ground state.", "The crystal lies 11 meV per atom above another structure of this formula, one from our own calculations in space group Cmcm."]}, "run_times": {"this_property": ["HSE06 single point with band energies, 2 runs (9 atoms, bands at 4 k-points): 22 s (25 k-points) and 75 s (144 k-points) on 16 vCPUs (AMD EPYC).", "HSE06+SOC single point with band energies (9 atoms, 25 k-points, bands at 4 k-points): 3.1 min on 16 vCPUs (AMD EPYC).", "Together these used 75 vCPU-minutes."]}}